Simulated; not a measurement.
{"formula": "BaMoO4", "space_group": "I4_1/a", "property": "the volume at which its energy is least, and the bulk modulus", "method": {"name": "AFQMC on the volume, starting from the crystal as relaxed in r²SCAN", "program": "Our DFT code; VASP 6.6.1", "by_quantity": ["bulk modulus: AFQMC, under hydrostatic pressure; in a supercell of 12 atoms, carried to the infinite crystal by the RPA", "volume: AFQMC; in a supercell of 12 atoms, carried to the infinite crystal by the RPA"], "in_general": "Auxiliary-field quantum Monte Carlo (AFQMC), without a constraint, in a supercell of up to 168 electrons, carried to the infinite crystal by Hartree–Fock and the random-phase approximation (RPA). It takes three volumes, without vibrations. For twelve simple crystals its volumes lay 0.9% above the measurements in Goldzak et al. (2022) on average, and r²SCAN's 1.2%. Its bulk moduli missed by 2% (at most 8%), and r²SCAN's by 3%. Our DFT code does the random walk, with harder atomic datasets than a ground state's, at their own cutoff. VASP gives Hartree–Fock and the RPA. Our own scripts choose the supercells, extrapolate in the basis and the k-mesh, and add the parts.", "caveats": ["Our DFT code calculated the energy by auxiliary-field quantum Monte Carlo (AFQMC) at 15.17, 16.76 and 18.53 Å³ per atom, in a supercell of 12 atoms at one k-point, with a basis made from PBEsol's orbitals. VASP carried it to the infinite crystal by the random-phase approximation (RPA) on Hartree–Fock orbitals. The cell's shape changes as it does under a slight pressure in r²SCAN. At each volume, r²SCAN relaxed the atoms.", "The errors are judged from the walk's noise, and from our tests on other crystals against measurements and in larger supercells."]}, "notes": ["Our DFT code calculated the energy by auxiliary-field quantum Monte Carlo (AFQMC) at 15.17, 16.76 and 18.53 Å³ per atom, in a supercell of 12 atoms at one k-point, with a basis made from PBEsol's orbitals. VASP carried it to the infinite crystal by the random-phase approximation (RPA) on Hartree–Fock orbitals. The cell's shape changes as it does under a slight pressure in r²SCAN. At each volume, r²SCAN relaxed the atoms.", "The errors are judged from the walk's noise, and from our tests on other crystals against measurements and in larger supercells. The curve's shape is r²SCAN's: the volume takes only its slope from AFQMC, and the bulk modulus its curvature too."], "structure": {"origin_choice": 2, "cell": {"a": 5.615, "c": 12.761}, "sites": [["Ba", "4a", 0, 0.25, 0.125], ["Mo", "4b", 0, 0.25, 0.625], ["O", "16f", 0.1209, 0.0177, 0.7025]], "relaxed_in": "r²SCAN", "starting_structure": "a measured one from the Crystallography Open Database"}, "values": {"volume_by_AFQMC_in_Å³_per_atom": 16.57, "correction_by_AFQMC_to_the_volume_in_%": -1.1, "bulk_modulus_by_AFQMC_in_GPa": 67}, "notes_on_the_results": {"notes": ["Volume by AFQMC: 16.57 ± 0.19 Å³ per atom, with the atoms at rest, which is 1.1% smaller than r²SCAN's 16.76. The difference is no more than the error, so it doesn't settle which volume is the larger.", "Bulk modulus by AFQMC: 67 ± 7 GPa, at that volume. On the same path r²SCAN gives 62 GPa, at its own volume.", "From the smallest volume to the largest, AFQMC's energy changes by 9 meV per atom, and r²SCAN's by −6. Of AFQMC's, Hartree–Fock gives −76, the RPA's correlation 85 and the walk 0.", "Found in the same way, and set against r²SCAN's, the volume with Hartree–Fock alone is over 5% larger, and with the RPA on Hartree–Fock orbitals it is about 1% smaller."], "on_the_method": {"uncertainty_of_the_calculation": {"bulk modulus": "7.0 GPa", "volume": "0.19 Å³ per atom"}}}, "run_times": {"this_calculation": ["Our DFT code, PBEsol ground state (12 atoms, 18 k-points): 6 s on 4 vCPUs (Intel Xeon).", "Our DFT code, r²SCAN relaxation in a fixed cell, 5 runs (12 atoms, 200 k-points): from 12 s (3 steps) to 30 s (5 steps) on 16 vCPUs (Intel Xeon), summing to 94 s.", "Our DFT code, free-projection AFQMC energy with its PBEsol orbitals, 3 runs (12 atoms, 1 k-point, 76 correlated electrons, 247 orbitals): from 10 min (statistical error of 1.9 meV per atom) to 35 min (statistical error of 1.6 meV per atom) on 32 vCPUs, summing to 56 min."]}}